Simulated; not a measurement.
{"formula": "SrCuInS3", "space_group": "P2_1/m", "property": "point defect", "of": {"defect": "interstitial H"}, "method": {"name": "HSE06 supercell at one k-point, with the atoms held where r²SCAN left them after a search in PBEsol, and corrected for its size", "program": "VASP 6.6.1, with our DFT code for the band gap and the permittivities, and pydefect 0.10.1 for the correction"}, "notes": ["Charges from +1 to −1 were calculated, in a supercell of 48 atoms whose images lie 10.2 Å apart. There, at one mean-value k-point, away from Γ, VASP relaxed twelve defect structures with PBEsol, and then, with r²SCAN, the best at each charge that the defect held. A relaxation stops, often at its first step in the second functional, once it is predicted to gain under 4 meV more in the first or 8 meV in the second, and that gain is counted. One that runs out of steps may have up to 50 meV left. The size correction (after Kumagai and Oba) uses a static permittivity of 12 to 21 by axis.", "Only its likeliest places were calculated, so a lower one may have been missed. Only the nearest neighbours are listed, so longer bonds may be left out.", "The remaining notes are on the crystal's structure and ground state.", "r²SCAN puts Cu's and Ag's filled d levels too high, so such a compound's gap is typically 0.6 to 1.1 eV too narrow, and can close."], "caution": "Some of these results are doubtful; see the notes after them.", "structure": {"cell": {"a": 8.117, "b": 3.914, "c": 8.478, "beta": 104.28}, "sites": [["Sr", "2e", 0.1881, 0.25, 0.2435], ["Cu", "2e", 0.0696, 0.25, 0.5795], ["In", "2e", 0.667, 0.25, 0.1561], ["S", "2e", 0.1117, 0.25, 0.8631], ["S", "2e", 0.56, 0.25, 0.8422], ["S", "2e", 0.7754, 0.25, 0.4702]], "relaxed_in": "r²SCAN", "starting_structure": "a calculated one from the Open Quantum Materials Database"}, "values": {"host_band_gap_eV": 1.67, "stable_charges": [1, 0, -1], "transition_levels": [{"charges": "+1/0", "above_valence_band_eV": 1.28, "below_conduction_band_eV": 0.39}, {"charges": "0/-1", "above_valence_band_eV": 1.33, "below_conduction_band_eV": 0.33}]}, "ground_state": {"method": "r²SCAN", "program": "our DFT code", "energy_above_hull_meV_per_atom": 48, "magnetic_order": "none"}, "notes_on_the_results": {"notes": ["VASP then ran HSE06 on four of the defect's structures and on the perfect cell, with the atoms held. Those are the states that were stable in r²SCAN or might become so, and the hybrid hasn't tested any other charge. The valence-band top is the perfect cell's highest level, moved by r²SCAN's step from its k-point to the true top, and the gap of 1.7 eV is HSE06's by our DFT code.", "As the Fermi level rises through the gap, the defect's charge goes from +1 to 0, then −1. (+1/0) lies 1.28 eV above the valence-band top and 0.39 eV below the conduction-band bottom. (0/−1) lies 1.33 eV above the valence-band top and 0.33 eV below the conduction-band bottom.", "Counting from the valence-band top, the study from r²SCAN's energies, in the same gap, has (+1/0) at 1.30 eV; (0/−1) at 1.38 eV.", "At a charge of +1, it has 1 S at 1.38 Å. At a charge of 0, with one unpaired electron and 49% of the atoms' spin on one In, it has 1 S at 1.38 Å. At a charge of −1, it has 1 S at 1.39 Å.", "The charge 0 is stable by only 0.03 eV, which is within this method's error, so it may not be stable at all."], "on_the_method": {"known_error": "This sort of defect wasn't checked systematically, but donors' levels deeper than 0.1 eV were 0.3 eV from measured ones on average, and anion vacancies' 0.5 eV."}}, "run_times": {"this_property": ["Our DFT code, r²SCAN single point (12 atoms, 36 k-points): 11 s on 4 vCPUs (Intel Xeon).", "Our DFT code, HSE06 single point with band energies (12 atoms, 70 k-points, bands at 1 k-point): 97 s on 16 vCPUs (AMD EPYC).", "Our DFT code, r²SCAN single point with band energies (12 atoms, 72 k-points, bands at 4 k-points): 20 s on 4 vCPUs (Intel Xeon).", "Our DFT code, r²SCAN DFPT Γ-point phonons, permittivity and Born charges with their ground state (12 atoms, 80 k-points, further k-points of its own for the field's response): 91 s on 16 vCPUs (Intel Xeon).", "pydefect, finite-size charge corrections, 18 runs: 2 to 3 s each on 4 vCPUs, summing to 38 s.", "Its runs, timed or not, include those on the perfect crystal, and the semilocal search for the defect's structures."]}}